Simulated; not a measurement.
{"material": "amorphous As₄₄Te₅₆", "family": "selector and phase-change alloys", "design": {"base": "Te", "second": "As", "second_percent": 44, "third": null, "third_percent": 0, "fourth": null, "fourth_percent": 0}, "nominal_atomic_percent": {"As": 44.0, "Te": 56.0}, "method": "A learned potential (a NEP) cooled 6 melts of about 100 atoms (starting temperature 1200 K) at 0.7 K/ps, under 0.3 GPa, and another, PET-MAD, annealed them. r²SCAN+rVV10 then relaxed each glass's atoms and volume at 0 K. The melts were cooled under a load, which was chosen to bring six trial glasses near their measured densities. So fast a quench leaves more disorder than a real glass has, and the composition may really crystallise or unmix. VASP then calculated the cells in r²SCAN+rVV10 at one k-point, without spin. A cell counts as relaxed if no force is over 0.15 eV/Å. A learned potential proposes how the ions follow a strain or a field, and directions in which it slides are pinned. That can leave one cell's modulus a fifth too high. The moduli are Voigt's averages, an upper bound. Neighbours are counted within 0.4 Å of the sum of their covalent radii but not across four-membered rings, and their means are over the atoms. The mean bond length averages each kind of bond's median. The formation energy is from the elements' crystals and molecules, whose runs had their own cutoff and k-meshes, with no correction. The electrons' responses are plain r²SCAN's. The spectrum is of independent electrons on a finer mesh, with the empty bands raised by HSE06's shift. Tauc's line is fitted where α is 100,000 to 400,000 per cm. The index is at 1550 nm, from that spectrum alone. The index leaves out the defects' absorption, below the Tauc gap or under 0.25 eV in r²SCAN. A nearly gapless cell's index can be a fifth from the others'.", "check_against_measurements": {"summary": "Against measurements on chalcogenide films and glasses, this method's mean error, and its root-mean-square error in a change, were: density 3% low and 4% (32 cases, and 1 with no value); Young's modulus 14% low and 20% (32 cases); index 7% high and 11% (18 cases); dielectric constant κ 4% high and 24% (8 cases, and 2 with no value); Tauc gap 22% low and 29% (27 cases). Over amorphous materials of all sorts, they were 1% high and 2% for 50 bond lengths, and 1% high and 13% for 53 coordination numbers. Between like materials the Tauc gap did no better than predicting no change. There were too few cases to judge dielectric constant κ. No formation energy or thermal conductivity was compared.", "properties": {"density": {"bar": "met", "least_change_taken_as_resolved": "10%"}, "Young's modulus": {"bar": "missed, with an error in a change of 20%, against a bar of 13% and 44% for predicting no change", "least_change_taken_as_resolved": "22%"}, "refractive index": {"bar": "missed, with an error in a change of 11%, against a bar of 3.5% and 22% for predicting no change", "least_change_taken_as_resolved": "13%"}, "mean bond length": {"bar": "missed, with an error in a change of 2.7% among films, against a bar of 2% and 22% for predicting no change", "least_change_taken_as_resolved": "4%"}, "mean coordination number": {"bar": "missed, with an error in a change of 13% (15% among films), against a bar of 10% and 69% for predicting no change", "least_change_taken_as_resolved": "17%"}}, "failed": {"Tauc gap, between like materials": "an error in a change of 29%, against a bar of 9% and 24% for predicting no change"}}, "remarks": ["Tauc's line is fitted to the cells' mean r²SCAN spectrum of independent electrons, raised by that much, where α is 100,000 to 400,000 cm⁻¹."], "density_g_per_cm3": {"mean": 5.412, "standard_error": 0.023, "cells": 6}, "youngs_modulus_gpa": {"mean": 19.683, "standard_error": 0.502, "cells": 6}, "refractive_index": {"mean": 4.513, "standard_error": 0.145, "cells": 4}, "tauc_gap_ev": {"mean": 0.726, "standard_error": 0.076, "cells": 4}, "mean_coordination": {"mean": 2.497, "standard_error": 0.016, "cells": 6}, "mean_bond_length_angstrom": {"mean": 2.649, "standard_error": 0.002, "cells": 6}, "formation_energy_ev_per_atom": {"mean": 0.118, "standard_error": 0.003, "cells": 6}, "reuss_lower_bound_on_youngs_modulus_gpa": 17.35, "neighbours": {"As": {"As": {"number": 1.485, "median_distance_angstrom": 2.498}, "Te": {"number": 1.542, "median_distance_angstrom": 2.654}}, "Te": {"As": {"number": 1.211, "median_distance_angstrom": 2.654}, "Te": {"number": 0.869, "median_distance_angstrom": 2.836}}}, "spectrum": {"note": "Near and below the gap it includes the defect states that so fast a quench leaves.", "photon_energy_ev": [0.2, 0.7, 1.2, 1.7, 2.2, 2.7, 3.2, 3.7], "epsilon_2": [0.0, 4.18, 6.816, 13.877, 18.151, 17.671, 16.049, 13.911]}, "notes_on_the_results": {"remarks": ["Cell 1 gave no response to a field. The electrons didn't reach self-consistency.", "Cell 2 gave no response to a field. Its Born charges missed their sum rule by over 0.1 e an atom, as a stalled run's can, and it is left out.", "Cell 3 gave no response to a field. Its gap in r²SCAN is under 0.25 eV, which is too narrow for a finite field.", "Cell 4 gave no response to a field. Its gap in r²SCAN is under 0.25 eV, which is too narrow for a finite field.", "HSE06's highest filled and lowest empty levels at Γ, which may be a defect's, lie 0.61, 1.10, 0.41, 0.27 eV apart in the cells. It puts the six levels on each side of the gap 0.31 eV further apart, on average, than r²SCAN does.", "The cells' own indices are 4.606, 4.129, 4.486, 4.831, and those cells' mean density is 5.402 g/cm³.", "These cells' mean spectrum absorbs at the index's wavelength (α is about 30,000 cm⁻¹), so that figure is the real part."]}, "run_times": ["melt and quench on a learned NEP in LAMMPS, and an anneal on PET-MAD-S 1.6, 6 runs (100 atoms): 981 to 1,461 s each on 4 vCPUs (AMD EPYC).", "r²SCAN+rVV10 relaxation in VASP, 6 runs (100 atoms): 538 to 1,918 s each on 16 vCPUs (AMD EPYC, Intel Xeon).", "r²SCAN response to a field in VASP, with no result, 3 runs: 68 to 7,917 s each on 16 vCPUs (AMD EPYC, Intel Xeon).", "r²SCAN+rVV10 elastic constants in VASP, 6 runs (100 atoms): 1,079 to 1,540 s each on 16 vCPUs (AMD EPYC, Intel Xeon).", "HSE06 levels in VASP, 4 runs (100 atoms): 178 to 246 s each on 16 vCPUs (AMD EPYC).", "r²SCAN optical spectrum in VASP, 4 runs (100 atoms): 605 to 764 s each on 16 vCPUs (AMD EPYC, Intel Xeon).", "r²SCAN response to a field in VASP (100 atoms): 3,885 s on 16 vCPUs (AMD EPYC)."]}